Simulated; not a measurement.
{"formula": "Ni8Al2Si", "space_group": "C2/m", "property": "Bader charges", "method": {"name": "r²SCAN, with Bader's analysis of the density", "program": "our DFT code", "known_error": "In our tests on over 100 crystals, our DFT code's and VASP's mean charges of an element differed by 0.01 e in the median, and by about 0.3 e at most, in perchlorates, where our DFT code's match a calculation with all the electrons."}, "notes": ["Sites are numbered by element in the order of the structure's list, and are given only where an element's atoms differ by 0.05 e or more.", "A Bader charge is not an oxidation state: in a salt it's usually smaller, and in an alloy it also counts how the atoms share the space.", "Our own script averages the atoms' charges, and gives any maximum of the density on a bond between two like atoms of a non-metal or metalloid to those atoms.", "Electrons between the atoms, as in an electride, count as an atom's unless the density has a maximum there."], "values": {"mean_charges_e": {"Ni": -0.55, "Al": 2.0, "Si": 0.39}, "charges_of_unlike_sites_e": {"Ni1": -0.55, "Ni2": -0.68, "Ni3": -0.68, "Ni4": -0.29}, "mean_basin_volumes_Å3": {"Ni": 12.3, "Al": 5.2, "Si": 11.1}}, "structure": {"cell": {"a": 12.52, "b": 3.641, "c": 5.447, "beta": 105.02}, "sites": [["Ni", "4i", 0.0905, 0, 0.4488], ["Ni", "4i", 0.1736, 0, 0.9145], ["Ni", "4i", 0.3564, 0, 0.8113], ["Ni", "4i", 0.462, 0, 0.2672], ["Al", "4i", 0.2815, 0, 0.3468], ["Si", "2a", 0, 0, 0]], "relaxed_in": "r²SCAN", "starting_structure": "a calculated one from the Alexandria database"}, "ground_state": {"method": "r²SCAN", "program": "our DFT code", "energy_above_hull_meV_per_atom": 77, "magnetic_order": "none"}, "run_times": {"this_property": ["Our DFT code, r²SCAN single point with Bader charges (11 atoms, 800 k-points): 23 s on 16 vCPUs (AMD EPYC)."]}}